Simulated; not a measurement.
{"formula": "C10H10N2O3", "space_group": "P2_1", "property": "spin–orbit splittings at the band edges", "method": {"name": "r²SCAN with spin–orbit coupling", "program": "dft", "known_error": "In our tests on 11 semiconductors with no atom heavier than tellurium, r²SCAN's split-off energies were typically 5% under the measured ones (in Carrier and Wei, arXiv:cond-mat/0403409), while its gaps are usually too narrow, and its spin splittings have had only one test against measurement (Sakano et al., arXiv:1205.3005)."}, "notes": ["The bands, and so the gap, were made self-consistent with spin–orbit coupling, with no atom moved.", "Coordinates of k are in the reciprocal axes of the conventional cell.", "The remaining notes are on the crystal's structure and ground state.", "In a crystal of molecules, the gap in r²SCAN+rVV10 was typically 35 to 45% narrower than by G₀W₀ in our tests."], "values": {"r²SCAN_gap_without_the_coupling_eV": 3.91, "r²SCAN_gap_with_the_coupling_eV": 3.91, "valence_top_at": "zone-boundary point k = (0.5, 0, 0)", "conduction_bottom_at": "near k = (0.42, 0, −0.33)", "valence_spin_splitting_meV": 0, "valence_spin_splitting_coefficient_α_eV_Å": "under 0.05", "conduction_spin_splitting_meV": 0}, "structure": {"cell": {"a": 4.565, "b": 10.238, "c": 10.069, "beta": 101.97}, "sites": [["C", "2a", 0.0051, 0.0046, 0.4342], ["C", "2a", 0.0116, 0.015, 0.2974], ["C", "2a", 0.0669, 0.5, 0.9259], ["C", "2a", 0.1886, 0.5807, 0.1642], ["C", "2a", 0.2018, 0.465, 0.0709], ["C", "2a", 0.2011, 0.0848, 0.522], ["C", "2a", 0.2148, 0.0976, 0.2517], ["C", "2a", 0.3657, 0.6986, 0.1324], ["C", "2a", 0.3958, 0.1716, 0.4757], ["C", "2a", 0.4082, 0.1791, 0.3393], ["H", "2a", 0.0429, 0.1115, 0.841], ["H", "2a", 0.0656, 0.3854, 0.1005], ["H", "2a", 0.15, 0.4397, 0.5306], ["H", "2a", 0.2013, 0.0818, 0.6296], ["H", "2a", 0.2959, 0.1194, 0.0502], ["H", "2a", 0.2757, 0.5506, 0.2689], ["H", "2a", 0.3395, 0.3921, 0.815], ["H", "2a", 0.4395, 0.7448, 0.6971], ["H", "2a", 0.4594, 0.7329, 0.4508], ["H", "2a", 0.5144, 0.3404, 0.0437], ["O", "2a", 0.4159, 0.7884, 0.2179], ["O", "2a", 0.4476, 0.7005, 0.019], ["O", "2a", 0.503, 0.4276, 0.0863], ["N", "2a", 0.1615, 0.4577, 0.817], ["N", "2a", 0.1629, 0.0819, 0.1125]], "relaxed_in": "r²SCAN+rVV10", "starting_structure": "a measured one from the Crystallography Open Database"}, "ground_state": {"method": "r²SCAN+rVV10", "program": "dft", "energy_above_hull_meV_per_atom": 168, "magnetic_order": "none"}, "notes_on_the_results": {"notes": ["Without the coupling, neither edge is a threefold level that lies clear of the other bands, so no split-off energy is given.", "Spins at the valence edge: the band's two branches lie within 1 meV of each other. Near the zone-boundary point k = (0.5, 0, 0) they have no splitting that is linear in k, or one with a coefficient under 0.05 eV Å.", "Spins at the conduction edge: the band's two branches lie within 1 meV of each other. The edge lies 0.141 Å⁻¹ from the zone-boundary point k = (0.5, 0, −0.5), where time reversal makes them meet, and 24 meV lower than the band there. That is more than the splitting, so the edge has been moved by something else, and no linear coefficient describes it.", "The remaining notes are on the crystal's structure and ground state.", "Its volume ends 5% smaller than in the measured structure from which it began. The calculation leaves out thermal and zero-point expansion."]}, "run_times": {"this_property": ["r²SCAN single point, 2 runs (50 atoms): 11 s (24 k-points) and 26 s (84 k-points) on 16 vCPUs (Intel Xeon).", "r²SCAN single point with band energies, 3 runs (50 atoms, 24 k-points): from 14 s (bands at 11 k-points) to 26 s (bands at 74 k-points) on 16 vCPUs (Intel Xeon), summing to 60 s.", "r²SCAN+SOC single point with band energies (50 atoms, 24 k-points, with a search for the band edges over many further k-points): 2.3 min on 16 vCPUs (Intel Xeon).", "Together these used 63 vCPU-minutes."]}}